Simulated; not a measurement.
{"formula": "C12H20Cl2PdS2", "space_group": "P-1", "property": "relaxed structure and formation energy", "method": {"name": "r²SCAN+rVV10", "program": "dft", "known_error": "On molecular and organic crystals with hydrogen in our tests, none with a Hubbard U, it put 14 formation energies 0.1 eV per atom below their measured enthalpies, and made volumes 5% too small, on average. Its competing phases and elements may have used any of our builds. Put on one zero, their energies agreed within 0.13 meV per atom in nine of ten, but about one magnetic run in fifty ended in another state."}, "notes": ["The hull is built from a list of measured and predicted phases of these elements, in the same method. Most of those were relaxed by a learned potential and then loosely by DFT, which in a few left the potential's cell as it was.", "In our tests the cohesive energies of 22 transition metals missed by 0.4 eV per atom on average, and a compound carries its elements' errors in proportion.", "The formation energy leaves out zero-point energy, which matters with so much hydrogen.", "The cohesive energy is relative to free atoms, and not to free molecules.", "An organic compound can lie far above the hull and still keep, since its bonds change only over high barriers.", "The groups are judged by their atoms' distances, and leave out bonds to metals.", "A label such as Pd1 counts that element's sites, in the structure's order.", "Our list of phases has no other structure of this formula, so none was compared.", "In a crystal of molecules, the gap in r²SCAN+rVV10 was typically 35 to 45% narrower than by G₀W₀ in our tests."], "structure": {"cell": {"a": 6.088, "b": 6.653, "c": 17.728, "alpha": 83.38, "beta": 80.08, "gamma": 81.72}, "sites": [["Pd", "1a", 0, 0, 0], ["Pd", "1h", 0.5, 0.5, 0.5], ["C", "2i", 0.035, 0.7668, 0.4343], ["C", "2i", 0.0285, 0.7731, 0.8328], ["C", "2i", 0.0859, 0.5581, 0.806], ["C", "2i", 0.1016, 0.5961, 0.379], ["C", "2i", 0.1997, 0.0164, 0.3314], ["C", "2i", 0.2134, 0.9119, 0.4122], ["C", "2i", 0.2355, 0.8854, 0.8117], ["C", "2i", 0.2566, 0.4426, 0.8569], ["C", "2i", 0.2675, 0.8444, 0.2763], ["C", "2i", 0.2959, 0.5965, 0.9092], ["C", "2i", 0.3178, 0.6473, 0.3274], ["C", "2i", 0.4102, 0.7693, 0.8609], ["H", "2i", 0.028, 0.409, 0.6562], ["H", "2i", 0.0639, 0.5195, 0.1862], ["H", "2i", 0.0328, 0.7039, 0.4939], ["H", "2i", 0.0285, 0.0918, 0.3301], ["H", "2i", 0.1264, 0.1413, 0.1819], ["H", "2i", 0.1297, 0.1484, 0.5713], ["H", "2i", 0.1304, 0.4462, 0.4102], ["H", "2i", 0.1334, 0.8267, 0.2448], ["H", "2i", 0.1567, 0.5703, 0.7448], ["H", "2i", 0.189, 0.3115, 0.891], ["H", "2i", 0.1924, 0.0438, 0.8251], ["H", "2i", 0.2243, 1.0124, 0.4551], ["H", "2i", 0.2959, 0.8849, 0.7498], ["H", "2i", 0.3136, 0.1328, 0.3175], ["H", "2i", 0.3711, 0.5304, 0.9591], ["H", "2i", 0.4164, 0.5208, 0.2983], ["H", "2i", 0.4173, 0.387, 0.8236], ["H", "2i", 0.4132, 0.8756, 0.2336], ["H", "2i", 0.4606, 0.8698, 0.8976], ["H", "2i", 0.4382, 0.2976, 0.1749], ["S", "2i", 0.0046, 0.7144, 0.9379], ["S", "2i", 0.4769, 0.7367, 0.3943], ["Cl", "2i", 0.2651, 0.8265, 0.0716], ["Cl", "2i", 0.3818, 0.751, 0.5838]], "relaxed_in": "r²SCAN+rVV10", "before_relaxation": {"source": "a measured one from the Crystallography Open Database", "space_group": "P-1", "cell": {"a": 6.223, "b": 6.815, "c": 17.967, "alpha": 84.52, "beta": 81.48, "gamma": 81.31}, "sites": [["Pd", "1a", 0, 0, 0], ["Pd", "1h", 0.5, 0.5, 0.5], ["C", "2i", 0.0367, 0.7699, 0.4348], ["C", "2i", 0.0395, 0.7711, 0.8359], ["C", "2i", 0.0957, 0.5612, 0.8071], ["C", "2i", 0.1, 0.5999, 0.3791], ["C", "2i", 0.2056, 0.0036, 0.3327], ["C", "2i", 0.2163, 0.9049, 0.4137], ["C", "2i", 0.2417, 0.8782, 0.8178], ["C", "2i", 0.2582, 0.4491, 0.8599], ["C", "2i", 0.2657, 0.8342, 0.2791], ["C", "2i", 0.2948, 0.5966, 0.9114], ["C", "2i", 0.311, 0.6436, 0.3307], ["C", "2i", 0.4071, 0.7654, 0.865], ["H", "2i", 0.0118, 0.3982, 0.6521], ["H", "2i", 0.0322, 0.5015, 0.189], ["H", "2i", 0.0364, 0.7157, 0.4851], ["H", "2i", 0.0617, 0.0698, 0.3286], ["H", "2i", 0.0878, 0.1542, 0.1808], ["H", "2i", 0.1023, 0.1584, 0.572], ["H", "2i", 0.1221, 0.4737, 0.4059], ["H", "2i", 0.1477, 0.8267, 0.2517], ["H", "2i", 0.1627, 0.5679, 0.7558], ["H", "2i", 0.1969, 0.3412, 0.8876], ["H", "2i", 0.2067, 0.0114, 0.832], ["H", "2i", 0.218, 0.9961, 0.4503], ["H", "2i", 0.2973, 0.8762, 0.7665], ["H", "2i", 0.3073, 0.0965, 0.3217], ["H", "2i", 0.3664, 0.5386, 0.9528], ["H", "2i", 0.387, 0.5334, 0.3049], ["H", "2i", 0.3926, 0.4007, 0.8303], ["H", "2i", 0.393, 0.8546, 0.2442], ["H", "2i", 0.448, 0.8501, 0.8979], ["H", "2i", 0.4659, 0.289, 0.1667], ["S", "2i", 0.0121, 0.7182, 0.9377], ["S", "2i", 0.4691, 0.7294, 0.3972], ["Cl", "2i", 0.251, 0.8327, 0.0739], ["Cl", "2i", 0.383, 0.7435, 0.5835]]}}, "values": {"formation_energy_eV_per_atom": -0.19, "energy_above_hull_meV_per_atom": 63, "cohesive_energy_eV_per_atom": 4.31, "band_gap_eV": 2.14, "gap_is_direct": false, "least_direct_gap_eV": 2.22, "density_g_per_cm3": 1.93, "volume_Å3_per_atom": 9.42, "magnetic_order": "none", "covalent_groups_of_non_metals_per_formula_unit": {"C6H10S": 2}, "dimensions_of_bonding": 0, "is_polar": false, "nearest_neighbours_Å": {"C–H": 1.08, "C–S": 1.84, "Pd–S": 2.3, "Pd–Cl": 2.32}, "neighbours": {"Pd1 and Pd2": "2 S at 2.30 to 2.31 Å and 2 Cl at 2.32 Å [PdS₂Cl₂ square]", "C1, C3, C4, C5, C7, C8, C9 and C12": "2 H at 1.09 to 1.10 Å (107 to 109° apart) and 2 C at 1.53 to 1.55 Å (C–C–C 106°)", "C2, C6, C10 and C11": "1 H at 1.08 to 1.09 Å, 2 C at 1.53 Å (C–C–C 109 to 110°) and 1 S at 1.84 to 1.85 Å", "H1, H2, H3, H4, H5, H6, H7, H8, H9, H10, H11, H12, H13, H14, H15, H16, H17, H18, H19 and H20": "1 C at 1.08 to 1.10 Å", "S1 and S2": "2 C at 1.84 to 1.85 Å (81° apart) and 1 Pd at 2.30 to 2.31 Å", "Cl1 and Cl2": "1 Pd at 2.32 Å"}, "lowest_mixture_of_other_formulas": [{"formula": "CH4", "space_group": "I-43m", "share_of_atoms": 0.608, "formation_energy_eV_per_atom": -0.258, "structure_is_from": "the Materials Project"}, {"formula": "C", "share_of_atoms": 0.203}, {"formula": "HCl", "space_group": "Cmc2_1", "share_of_atoms": 0.108, "formation_energy_eV_per_atom": -0.632, "structure_is_from": "the Materials Project"}, {"formula": "PdS2", "space_group": "Pbca", "share_of_atoms": 0.081, "formation_energy_eV_per_atom": -0.343, "structure_is_from": "the Materials Project"}], "energy_above_that_mixture_meV_per_atom": 63}, "measured": ["Measured at 295 K: a = 6.223 Å, b = 6.815 Å, c = 17.967 Å, α = 84.52°, β = 81.48° and γ = 81.31° (Parvez et al., Acta Crystallographica C, 1995; COD 2003547). The relaxed volume is 6.2% smaller. In the measured cell, the relaxed fractional coordinates put every atom but H within 0.13 Å of its measured place, and every H within 0.31 Å. A measured place of H is often rough, above all where it was found with X-rays, which hardly see H and put it too near the atom that it is bonded to."], "notes_on_the_results": {"notes": ["DFT reaches this structure both by itself and after a learned potential has taken the relaxation's first steps. No distortion of lower symmetry was looked for, except any that an order of spins or orbitals brings, so the crystal may be unstable against one.", "Its volume ends 6% smaller than in the measured structure from which it began. The calculation leaves out thermal and zero-point expansion.", "The strongest bonds, judged by their lengths, form separate PdC₁₂H₂₀S₂Cl₂ groups, and the shortest contact between those is H–H at 2.05 Å. Between atoms other than H it is S–S at 3.40 Å.", "The formation energy is relative to fcc Pd (ferromagnetic in r²SCAN+rVV10, unlike the real metal; the moments lower that metal by about 10 meV per Pd atom), graphite, H₂ molecules, orthorhombic S₈ and Cl₂ molecules.", "No moments survive from a start with parallel spins.", "The band gap is indirect, from the zone-boundary point k = (0.5, 0.5, 0) to the zone-boundary point k = (0, 0.5, 0). The least direct gap lies at the zone-boundary point k = (0, 0.5, 0). Here k is in the reciprocal axes of the conventional cell."]}, "run_times": {"relaxation_and_ground_state": ["The learned potential PET-MAD, first guess at the structure, which DFT may not use (74 atoms): 38 s on 4 vCPUs (Intel Xeon).", "r²SCAN+rVV10 single point, 2 runs (74 atoms, spin-polarised): 19 s (12 k-points) and 34 s (16 k-points) on 16 vCPUs (Intel Xeon).", "r²SCAN+rVV10 relaxation, 5 runs (74 atoms): from 15 s (12 k-points, 7 steps) to 51 s (60 k-points, 2 steps) on 16 vCPUs, summing to 2.7 min.", "r²SCAN+rVV10 single point with band energies, 3 runs (74 atoms, 16 k-points): from 32 s (bands at 15 k-points) to 61 s (bands at 80 k-points) on 16 vCPUs (Intel Xeon), summing to 2.3 min.", "Together these used 97 vCPU-minutes."]}}